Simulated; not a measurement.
{"what": "The least recoil energy that knocks HfF₂ off a surface, as in sputtering and in the ion step of plasma atomic layer etching", "surface": "amorphous HfO₂ with 6.7 OH per nm², then modified (OH replaced by F: 4 in the cell, or 3.3 per nm²)", "kick": "It's given to the group HfF₂, led by its Hf, with ligands that it shared with its neighbours, along the outward normal. All its atoms get the same velocity, whereas a real collision usually hits one. Of a recoil of the Hf alone, only 82% would be the motion of the group as a whole, so its threshold could be quite different.", "series": "Other records change the material, its ending, the modifier, its coverage, the kicked atoms or the angle.", "method": "Born–Oppenheimer molecular dynamics in plane-wave PAW DFT, with r²SCAN in VASP, a cutoff of 400 eV and no dipole correction. It has Γ alone, Gaussian smearing of 0.08 eV, whose free energy it follows, and the PAW files F, H, Hf_pv and O.", "search": "The kicked atoms are given one common velocity, and the rest start still, at 0 K. Velocity Verlet moves them on VASP's forces, with no thermostat and a time step that keeps each move under about 0.1 Å. As bonds stretch, the electrons are solved again from spin-polarised starts, and a lower state is taken. A trial near the threshold then goes back to about where that state became the lower. The energy that it still gains is added to the outward motion of the kicked atoms and their ligands. A trial ends once the leading atom has turned back, or has come clear, with whatever it carries, by 2.5 Å more than the covalent radii's sum and at least 4 Å, or by 0.8 Å less once it's over the whole slab and pulled by under 0.2 eV/Å. One that does neither in 1.6 ps or 700 steps, or that nears the slab's next image, counts as not leaving. One that is clear counts as leaving if it has energy to spare. That is its kinetic energy along the normal, less the binding that remains and the numerical drift of the total energy, of which a hot molecule, or one with atoms that weren't kicked, is charged only its rise's share. The binding comes from the slab and the fragment calculated apart, each neutral and as it stands. Kicks are tried until one that takes it off and one that doesn't lie within 6%. That assumes that a stronger kick never does less, which can fail where the atom runs into others or can take them with it. Where that seemed likely, a weaker kick was tried too.", "limits": "This is one site and one direction, and counts only the first flight. What leaves is taken to be neutral, and the electrons stay in their lowest state that was found. Their total spin is free to change, which a real flight may be too quick for, and would then cost more. There are no vibrations, which would spread the threshold, and no spin–orbit coupling, which would lower it for a heavy open-shell atom. It isn't the ion energy at which sputtering begins, since an ion passes on only part of its energy, and that has to be turned outwards.", "check_against_measurements": "Three thresholds in r²SCAN were checked against electron-beam damage. A threshold's largest part is the energy to free an atom, which was checked by 24 elements' cohesive energies, without zero-point or spin–orbit terms. In r²SCAN those are a mean of 0.36 eV (6%) off, and the differences between elements 0.51 eV (25%), of which 94% have the right sign. The three thresholds meet the marks that were set beforehand, and those differences miss theirs, of 20%. Neither check has a surface of this sort, so it's unchecked.", "slab": "Hf₂₈F₄H₁₀O₅₉, over 119 Å². The slab was cut from a glass that the learned potential PET-MAD-S 1.6 quenched from the melt, and that r²SCAN+rVV10 relaxed to zero stress. Its lower part is held, and carries three split water molecules. That potential placed the water, and annealed the slab, and r²SCAN+rVV10 then chose among several forms. Of the surface before its modification: This is one patch of 1.2 nm² of one glass, whose sites differ from each other and from other patches'. The modified layer is the lowest, in r²SCAN+rVV10 in our DFT code, of those that learned potentials proposed after 5,168 trial structures. A plasma leaves a layer that is less ordered, and often thicker. Its lattice is r²SCAN+rVV10's, from our DFT code. Its free atoms were relaxed in r²SCAN in VASP, to a largest force of 0.02 eV/Å.", "threshold_in_r²SCAN": {"eV": 13.5, "between_eV": [13.18, 13.9], "found": "as the middle of those two kicks, to within 2.7%", "the_Hf_leaves_just_above_it_as": "HfF₂(OH)₂"}, "the_kicked_atoms": {"about": "In r²SCAN, before the kick. Bonds are judged by distance, up to 1.25 times the covalent radii's sum, but none is counted between a compound's cations, and only one for an H on a non-metal. Bader's charges scatter by about 0.1 e between like atoms.", "kicked_mass_Da": 216.5, "depth_of_the_Hf_under_the_highest_atom_Å": 1.91, "bonds_to_the_rest_Å": {"Hf–O": [1.98, 2.08, 2.14, 2.2], "F–Hf": [2.09]}, "bonds_within_the_group_Å": {"Hf–F": [1.92, 2.1]}, "Bader_charges_e": {"the_kicked_Hf": 2.69, "the_whole_group": 1.22, "mean_of_the_atoms_that_hold_it": {"Hf": 2.67, "O": -1.29}}, "the_slab's_gap_on_these_k_points_eV": 4.35}, "frozen_removal_energy": {"about": "The energy to take the kicked atoms far away with every atom frozen, theirs and the slab's, as single points on the r²SCAN structure. The slab and the free atoms are each neutral, and each the lowest that a few starting spins led to. The other methods start from r²SCAN's electronic states, and only rVV10 has long-range dispersion. Nothing relaxes, so it's more than a desorption energy.", "eV": {"r²SCAN": 16.77, "r²SCAN+rVV10": 17.11, "PBEsol": 16.49, "RPBE": 14.44, "HSE06": 16.56}, "the_methods": "agree that it costs energy", "spread_eV": 2.67, "spread_%_of_r²SCAN's": 15.9, "moments_in_r²SCAN_μB": {"free HfF₂": 0, "the slab that is left": 2.0}}, "trials_in_r²SCAN": [{"kick_eV": 13.18, "outcome": "the Hf turned back", "after_fs": 571, "steps_calculated": 402, "highest_rise_of_the_group's_centre_Å": 2.85, "drift_of_the_total_energy_%_of_the_kick": 7.9}, {"kick_eV": 13.9, "outcome": "HfF₂(OH)₂ leaves", "after_fs": 332, "steps_calculated": 255, "highest_rise_of_the_group's_centre_Å": 3.84, "binding_that_remains_eV": -0.02, "spare_eV": 0.31, "drift_of_the_total_energy_%_of_the_kick": 4.9}, {"kick_eV": 14.66, "outcome": "HfF₂(OH)₂ leaves", "after_fs": 398, "steps_calculated": 317, "highest_rise_of_the_group's_centre_Å": 5.04, "binding_that_remains_eV": 0.04, "spare_eV": 0.76, "drift_of_the_total_energy_%_of_the_kick": 5.3}, {"kick_eV": 16.08, "outcome": "HfF₂(OH)₂ leaves", "after_fs": 252, "steps_calculated": 185, "highest_rise_of_the_group's_centre_Å": 4.6, "kinetic_energy_along_the_normal_eV": 2.09, "binding_that_remains_eV": 0.0, "spare_eV": 1.94, "drift_of_the_total_energy_%_of_the_kick": 3.6}, {"kick_eV": 23.78, "outcome": "HfF₂(OH)₂ leaves", "after_fs": 129, "steps_calculated": 87, "highest_rise_of_the_group's_centre_Å": 4.09, "kinetic_energy_along_the_normal_eV": 8.66, "binding_that_remains_eV": 0.16, "spare_eV": 8.29, "drift_of_the_total_energy_%_of_the_kick": 1.7}], "the_slowest_flight_that_left": {"about": "In r²SCAN, after the kick of 13.9 eV. The rise, the kinetic energy and the pull are along the normal, for the centre of mass of the kicked atoms with any ligands that hung on them, less any that have broken away. Their moment is that within the PAW spheres, which hold only part of it.", "columns": ["fs", "rise_Å", "kinetic_energy_eV", "the_cell's_potential_energy_eV", "pull_back_eV_per_Å", "moment_μB"], "rows": [[14.8, 0.51, 12.21, 1.49, 5.5, 0.0], [31.3, 1.02, 9.13, 3.91, 6.32, 0.0], [50.8, 1.52, 6.06, 6.07, 5.72, 0.0], [74.8, 2.01, 3.38, 8.02, 5.22, 0.0], [110.8, 2.51, 1.32, 9.66, 3.64, 0.0], [175.3, 3.0, 0.49, 10.18, 0.23, 0.0], [263.28, 3.51, 0.28, 9.91, -0.22, 0.0]], "hardest_pull_eV_per_Å": 6.36, "as_HfF₂(OH)₂_comes_clear": {"angle_from_the_normal_deg": 32, "kinetic_energy_of_its_sideways_motion_eV": 0.16, "kinetic_energy_of_its_rotation_and_vibration_eV": 1.61, "kinetic_energy_of_the_slab_eV": 2.45, "largest_move_of_an_atom_of_the_slab_Å": 0.92}}, "tests_of_the_method": {"The frozen removal energy in r²SCAN on a shifted 2×2 mesh": {"eV": 16.77, "difference_eV": 0.0, "difference_%": 0.0}, "The frozen removal energy in r²SCAN with harder or semicore PAW files at 600 eV": {"eV": 16.59, "difference_eV": -0.18, "difference_%": -1.1}}, "structure": {"about": "In Å, with atoms counted from 0.", "cell": [[11.045, 0.0, 0.0], [-0.301, 10.819, 0.0], [0.0, 0.0, 27.0]], "symbols": ["O", "O", "O", "Hf", "Hf", "O", "O", "O", "Hf", "O", "Hf", "Hf", "O", "O", "O", "O", "O", "Hf", "O", "Hf", "Hf", "O", "O", "O", "O", "O", "O", "Hf", "O", "O", "Hf", "O", "Hf", "Hf", "O", "Hf", "O", "O", "O", "Hf", "O", "H", "H", "O", "H", "H", "O", "H", "H", "O", "O", "O", "O", "O", "Hf", "Hf", "O", "O", "O", "O", "O", "O", "Hf", "Hf", "O", "Hf", "O", "O", "O", "Hf", "O", "O", "O", "O", "O", "Hf", "F", "H", "H", "Hf", "O", "O", "Hf", "Hf", "O", "O", "O", "O", "Hf", "Hf", "O", "Hf", "O", "O", "H", "F", "F", "Hf", "O", "F", "H"], "positions": [[4.261, 1.958, 4.916], [9.528, 8.735, 4.066], [10.165, 4.413, 4.75], [1.026, 4.792, 4.981], [-0.088, 9.996, 4.558], [4.146, 7.474, 2.655], [6.901, 8.256, 4.61], [1.971, 3.436, 3.627], [3.057, 7.979, 4.209], [5.046, 4.194, 6.951], [2.333, 1.742, 4.914], [5.618, 2.347, 6.356], [9.872, 0.572, 5.287], [7.57, 2.533, 5.751], [1.544, 9.102, 3.87], [0.983, 5.385, 6.872], [2.018, 6.307, 4.3], [8.725, 8.243, 5.782], [9.403, 6.454, 6.39], [8.717, 4.309, 6.109], [5.617, 9.168, 6.042], [10.53, 9.066, 6.431], [4.279, 2.08, 8.061], [5.564, 0.263, 6.567], [1.72, 0.124, 5.932], [3.958, 7.954, 6.117], [6.887, 7.56, 6.973], [8.797, 1.012, 6.78], [7.66, 9.826, 6.836], [9.74, 2.813, 7.216], [-0.152, 6.857, 7.828], [7.726, 4.499, 7.956], [0.732, 10.249, 7.7], [0.517, 3.438, 7.92], [1.548, 3.061, 6.13], [6.206, 5.764, 7.69], [1.466, 8.172, 7.661], [6.846, 1.814, 8.203], [5.192, 9.052, 8.168], [3.387, 7.977, 8.179], [6.962, 5.309, 5.578], [6.879, 6.044, 4.958], [6.892, 8.544, 3.691], [1.034, 0.885, 3.479], [0.503, 1.544, 3.021], [2.618, 3.776, 3.006], [4.565, 9.685, 4.312], [4.377, 10.627, 4.22], [3.936, 6.808, 2.0], [4.2, 6.138, 8.382], [9.348, 8.107, 8.713], [10.043, 0.168, 8.219], [10.303, 5.032, 8.615], [2.85, 10.205, 8.526], [5.155, 0.314, 8.629], [7.335, 8.745, 8.743], [1.042, 1.479, 8.361], [0.022, 3.13, 10.197], [0.296, 6.905, 9.954], [6.699, 6.941, 9.398], [0.466, 9.86, 9.788], [6.637, 10.52, 9.47], [10.851, 1.038, 10.004], [10.239, 5.13, 10.597], [8.93, 1.669, 10.121], [2.331, 10.239, 10.614], [2.143, 4.025, 9.119], [7.908, 8.943, 10.767], [2.825, 8.137, 10.204], [9.913, 8.529, 10.689], [1.674, 1.256, 11.091], [9.654, 10.537, 11.399], [0.776, 5.038, 11.776], [9.04, 6.693, 11.265], [0.305, 8.077, 12.209], [1.878, 6.812, 11.394], [2.394, 9.59, 12.456], [2.849, 7.427, 13.965], [0.571, 8.729, 12.873], [4.117, 3.96, 8.901], [5.964, 4.492, 9.739], [3.929, 2.867, 10.695], [7.566, 3.062, 9.526], [4.211, 5.157, 13.048], [4.461, 0.243, 10.627], [8.396, 4.325, 10.931], [6.657, 1.967, 10.968], [5.872, 6.05, 12.461], [7.125, 5.915, 11.016], [7.94, 0.171, 11.114], [6.276, 11.043, 12.684], [1.958, 3.372, 11.111], [3.227, 5.312, 11.228], [2.889, 6.836, 13.205], [2.559, 13.585, 13.693], [5.418, 3.441, 13.025], [4.249, 5.303, 14.96], [4.991, 1.692, 11.963], [2.453, 14.329, 13.079], [4.048, 1.08, 13.561], [6.038, 10.372, 13.335]], "held_atoms": [0, 1, 2, 3, 4, 5, 6, 7, 8, 9, 10, 11, 12, 13, 14, 15, 16, 17, 18, 19, 20, 21, 22, 23, 24, 25, 26, 27, 28, 29, 30, 31, 32, 33, 34, 35, 36, 37, 38, 39, 40, 41, 42, 43, 44, 45, 46, 47, 48], "kicked_atoms": [83, 96, 95], "direction_of_the_kick": [0, 0, 1], "moves_of_over_0.2_Å_by_the_end_of_the_trial_at_13.9_eV": {"O 58": [0.21, -0.17, -0.14], "Hf 63": [0.1, -0.15, -0.11], "O 66": [0.03, -0.22, -0.03], "O 73": [0.31, -0.1, -0.1], "O 74": [0.17, -0.13, -0.13], "Hf 75": [0.08, -0.15, -0.27], "F 76": [0.04, 0.29, 0.04], "H 77": [-0.03, -2.98, 1.42], "H 78": [0.33, -0.16, -0.18], "Hf 83": [0.38, 0.48, 3.92], "O 85": [0.22, -0.16, 0.0], "O 86": [0.23, 0.3, 0.32], "O 87": [0.51, 0.44, -0.24], "Hf 88": [0.22, 0.03, -0.13], "O 92": [-0.06, -0.04, -0.57], "O 93": [0.86, -2.29, 2.4], "H 94": [3.26, 1.65, 4.97], "F 95": [0.21, 3.7, 3.69], "F 96": [-1.15, 0.81, 3.22], "O 98": [3.35, 1.32, 4.71], "F 99": [0.11, 0.9, 0.13], "H 100": [-0.18, -0.22, -0.19]}}, "run_times": ["r²SCAN relaxation in VASP (101 atoms): 1,825 s on 32 vCPUs (AMD EPYC).", "single point in VASP (r²SCAN), 10 runs (94 to 101 atoms): 197 to 1,500 s each on 32 vCPUs (AMD EPYC, Intel Xeon).", "single points of a free atom or molecule in VASP, in several spin states (r²SCAN), 6 runs (3 to 7 atoms): 155 to 635 s each on 16 vCPUs (AMD EPYC, Intel Xeon).", "a leg of a r²SCAN trajectory in VASP, 14 runs (101 atoms): 1,226 to 4,849 s each on 32 vCPUs (AMD EPYC, Intel Xeon).", "single points in VASP (r²SCAN, r²SCAN+rVV10, PBEsol, RPBE), 2 runs (98 to 101 atoms): 143 to 789 s each on 32 vCPUs (AMD EPYC, Intel Xeon).", "single points of a free atom or molecule in VASP, in several spin states (r²SCAN, r²SCAN+rVV10, PBEsol, RPBE) (3 atoms): 325 s on 16 vCPUs (Intel Xeon).", "r²SCAN single point in VASP, with Bader's charges by critic2 (101 atoms): 213 s on 32 vCPUs (AMD EPYC).", "single points in VASP (r²SCAN, HSE06), 2 runs (98 to 101 atoms): 1,075 to 2,292 s each on 32 vCPUs (AMD EPYC).", "single points of a free atom or molecule in VASP, in several spin states (r²SCAN, HSE06) (3 atoms): 409 s on 16 vCPUs (Intel Xeon)."]}